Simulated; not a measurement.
{"material": "amorphous SiO₂/largely crystalline HfO₂ with an oxide layer of Pm, at 10.9×10¹⁴ cations/cm²", "family": "thinner and thicker dipole layers between amorphous silica and largely crystalline hafnia", "design": {"dopant": "Pm", "codopant": null, "share": 50, "cations": 12}, "added_cations_1e14_per_cm2": {"Pm": 10.88}, "method": "Learned potentials made this structure. NEP89 quenched the two films, and PET-MAD relaxed them, and then, with every mass set to 25 u, melted the middle of the stack at 5000 K, held it at 3200 K for 4.5 ps, cooled it to 1400 K in 9 ps and then to 100 K, and relaxed it. r²SCAN in our DFT code at 500 eV (PAW, Γ point, dipole correction) then relaxed it for up to 12 steps, towards 0.12 eV/Å. Atoms tagged 0 stayed where the potentials put them, and those tagged 2 moved as one body. The undoped stacks' and crystalline oxides' values were calculated beforehand in our DFT code, with the same PAW files. A threshold shift is the vacuum step of a blank, which is the same stack with a layer of HfO₂, less this stack's. The learned potential is poor for open 4f shells, so it melted La in place of Pm, and only the DFT relaxation tells the two apart. There Pm is trivalent, with its 4f electrons held in the core, so their levels are left out of the gap. The blank's layer has as many cations as this one. What HSE06 adds to the blank is taken from a blank with eight. No cell was tested for whether bonds still join the silica to the hafnia.", "check_against_measurements": "At this dose the method failed its check. With La, Al and Y, mean shifts from the blank were 0.37 V off, where predicting no shift gives 0.29, though the three came out in the measured order. From the stack with no layer, which wasn't the check's zero, they were 0.20 V off. The measured values were interpolated or scaled from other doses, and the other elements and quantities are unchecked at this one. No measured shift was compared for Pm.", "limits": "There is no silicon channel, gate metal or fixed charge, and the layer was put at the interface by hand. The potentials have no explicit long-range electrostatics. PET-MAD's energies favour large dipoles more than r²SCAN's do, so it probably exaggerates differences between layers. The slab's free faces can set its gap. The melt's height is fixed by an assumed volume for each oxide, which the added thickness mostly repeats.", "note": "This is one small glass. Its step scatters from glass to glass by 0.6 to 1.2 V, depending on the layer, so only the mean of many is a prediction. A state's shares are as our DFT code divides it among the atoms, and another division would give other shares.", "caution": "Some of these results are doubtful; see the notes after them.", "zero_of_the_shifts": "The blank only adds HfO₂ to HfO₂, which should shift nothing, yet its vacuum step lies 0.41 ± 0.05 V from that of the stack with no layer, for an unknown cause. So the zero of these shifts is unsure by about that much, and those from the blank were mostly more negative than the measured ones.", "threshold_shift_of_all_cells_V": {"mean": -0.833, "standard_error": 0.078, "cells": 128, "mean_from_the_stack_with_no_layer": -0.423}, "r2SCAN": {"vacuum_step_hafnia_less_silica_eV": -1.697, "slab_gap_eV": 4.13, "highest_filled_state_shares": {"O": 0.93, "Si": 0.0, "Hf": 0.01, "Pm": 0.05}, "lowest_empty_state_shares": {"O": 0.4, "Si": 0.0, "Hf": 0.6, "Pm": 0.0}, "threshold_shift_V": -0.149, "largest_force_left_eV_per_angstrom": 0.075, "dopants": {"Pm": {"effective_coordination_number": 5.06, "oxygen_bond_angstrom": 2.342, "share_of_its_oxygens_on_Si": 0.39, "share_of_its_oxygens_on_Hf": 0.55}}, "Si_O_Si_bridges": 40, "oxygens_on_one_Si": 16, "O_O_bonds": 0}, "structure_from_the_learned_potentials": {"cell_angstrom": [10.5, 10.5, 31.0], "elements": "O O Si O O O O Si Si O O Si O O O Si O O Si Si Si O O Si O O O Si O O Si Si O O O O O Si Si O O O Si Si O O Si O O Si O O O O O O O O O Si O Si Si O O O O Si Si O O Si O Hf O Hf O Hf Hf O O Hf Hf O O O O Hf O O O O O O O Hf O Hf O Hf O Hf O O Hf O O Hf O O O Hf O Hf O O O O O Hf O O O Hf O O O O Hf Hf O Hf Hf Hf O O O Hf O O O O O Hf O O Pm Pm O Pm Pm Pm Pm Pm O O O Pm Pm Pm O Pm O Pm O O O O O O O O O O", "tags": "011101000101001110010010000011001100010010101110111010100001101011110111112211121121222211222112111112122111222222221111121112121221121222211222111111111111111111111111111111", "positions_angstrom": [[2.293, 9.936, 7.279], [10.246, 9.166, 15.914], [4.912, 8.6, 13.438], [8.827, 2.924, 12.143], [10.026, 10.475, 7.484], [2.369, 5.983, 13.733], [7.614, 9.796, 6.176], [3.198, 8.731, 6.685], [0.568, 2.601, 8.752], [7.308, 0.412, 10.57], [9.346, 1.275, 5.388], [2.491, 1.435, 14.725], [1.461, 1.271, 8.76], [9.196, 4.045, 5.519], [2.317, 0.676, 11.307], [6.695, 5.692, 9.801], [0.818, 8.25, 11.906], [6.15, 9.936, 8.331], [1.002, 10.329, 8.179], [2.499, 2.23, 11.814], [3.392, 6.002, 7.561], [3.493, 7.612, 7.838], [10.338, 7.125, 13.902], [0.441, 7.893, 5.885], [5.853, 1.203, 6.37], [0.282, 7.858, 7.526], [1.754, 5.787, 7.628], [6.083, 5.442, 6.827], [8.787, 8.022, 11.833], [3.506, 2.98, 10.749], [0.398, 6.431, 8.337], [9.341, 2.633, 6.308], [8.116, 4.958, 10.034], [5.606, 4.606, 10.407], [2.081, 8.043, 5.613], [0.166, 2.857, 7.21], [4.703, 9.292, 6.203], [3.982, 4.443, 10.176], [6.062, 10.117, 6.715], [10.09, 9.16, 5.303], [3.967, 9.704, 12.69], [6.029, 2.026, 8.83], [7.25, 7.529, 12.197], [9.2, 10.286, 6.079], [0.641, 9.521, 9.572], [0.909, 4.004, 9.475], [1.37, 8.331, 10.386], [9.614, 5.577, 7.741], [4.486, 7.163, 12.84], [3.524, 10.084, 11.178], [9.762, 2.194, 9.697], [6.267, 6.156, 8.27], [6.444, 8.784, 12.87], [4.55, 5.86, 6.36], [1.348, 0.249, 14.646], [10.116, 6.56, 5.373], [7.469, 5.895, 6.053], [5.995, 3.833, 6.83], [8.076, 2.392, 7.288], [6.096, 0.532, 9.55], [4.699, 0.227, 10.324], [9.087, 5.544, 6.164], [10.174, 0.088, 15.088], [3.85, 4.76, 8.531], [10.201, 5.645, 11.892], [3.312, 5.477, 11.257], [6.624, 6.996, 10.79], [3.713, 5.743, 12.852], [6.465, 2.39, 7.313], [2.928, 8.727, 10.472], [0.8, 6.905, 9.817], [10.116, 7.199, 12.322], [4.254, 4.786, 19.856], [8.224, 0.93, 21.534], [4.612, 0.563, 23.687], [8.104, 1.825, 25.266], [2.742, 3.368, 18.071], [2.909, 3.235, 20.159], [9.733, 3.987, 10.741], [6.35, 2.976, 25.695], [6.43, 8.244, 18.339], [7.963, 5.85, 21.499], [9.85, 4.411, 24.164], [8.272, 4.888, 19.841], [4.612, 5.813, 23.682], [9.857, 0.534, 25.64], [1.101, 0.568, 23.683], [4.606, 7.072, 25.263], [6.256, 0.683, 17.748], [4.333, 1.791, 19.722], [9.86, 8.226, 25.693], [8.108, 8.541, 23.88], [4.609, 8.54, 23.875], [6.359, 4.673, 22.087], [4.219, 5.587, 16.859], [4.605, 1.825, 25.266], [4.61, 9.618, 20.072], [4.606, 5.664, 21.597], [8.364, 7.684, 20.808], [2.705, 8.674, 20.214], [2.787, 9.864, 22.0], [1.102, 1.826, 25.265], [3.119, 7.075, 21.431], [1.101, 3.292, 23.873], [1.104, 7.076, 25.26], [1.821, 2.814, 15.328], [7.828, 5.644, 16.994], [6.313, 1.996, 19.141], [6.361, 0.535, 25.638], [4.604, 3.287, 23.871], [2.854, 5.783, 25.625], [9.857, 9.663, 24.167], [8.1, 5.818, 23.683], [2.853, 4.406, 24.161], [8.102, 3.292, 23.875], [1.096, 5.816, 23.68], [2.885, 1.887, 21.77], [10.212, 3.474, 18.041], [2.826, 4.561, 22.036], [1.274, 5.942, 21.57], [6.522, 3.102, 15.046], [2.854, 8.223, 25.691], [9.863, 2.132, 21.711], [4.554, 0.659, 21.536], [9.877, 4.997, 21.912], [6.355, 5.783, 25.639], [1.103, 2.18, 19.928], [6.354, 8.225, 25.697], [6.532, 8.746, 20.309], [6.36, 9.658, 24.169], [8.112, 0.568, 23.684], [1.078, 0.836, 21.536], [9.826, 3.526, 20.033], [6.353, 4.41, 24.166], [0.901, 7.457, 20.298], [9.852, 2.977, 25.693], [2.854, 0.534, 25.634], [8.106, 7.073, 25.267], [2.853, 2.975, 25.691], [6.299, 9.78, 22.084], [9.896, 10.021, 21.871], [1.107, 8.543, 23.869], [9.851, 5.784, 25.635], [2.858, 9.659, 24.166], [9.37, 0.039, 13.715], [1.241, 4.729, 20.008], [1.757, 7.988, 14.97], [4.81, 9.586, 17.231], [3.542, 1.012, 15.887], [6.998, 4.085, 13.142], [0.599, 4.426, 13.989], [6.044, 5.833, 18.34], [8.293, 3.288, 16.579], [1.195, 1.786, 17.574], [1.287, 10.118, 19.812], [7.413, 6.418, 13.356], [3.168, 1.948, 13.316], [2.198, 5.75, 17.94], [8.691, 6.923, 15.503], [4.478, 3.494, 15.951], [4.618, 8.685, 15.012], [9.794, 8.886, 19.522], [8.32, 2.174, 19.663], [9.286, 0.608, 11.5], [7.936, 10.169, 19.963], [3.033, 8.118, 18.313], [0.828, 6.446, 16.271], [6.325, 1.709, 21.305], [9.016, 4.581, 14.767], [6.01, 6.826, 20.754], [9.837, 1.329, 16.076], [4.621, 4.589, 13.512], [6.15, 3.494, 17.891], [1.08, 2.963, 12.049]]}, "structure_after_r2SCAN": {"cell_angstrom": [10.5, 10.5, 31.0], "elements": "O O Si O O O O Si Si O O Si O O O Si O O Si Si Si O O Si O O O Si O O Si Si O O O O O Si Si O O O Si Si O O Si O O Si O O O O O O O O O Si O Si Si O O O O Si Si O O Si O Hf O Hf O Hf Hf O O Hf Hf O O O O Hf O O O O O O O Hf O Hf O Hf O Hf O O Hf O O Hf O O O Hf O Hf O O O O O Hf O O O Hf O O O O Hf Hf O Hf Hf Hf O O O Hf O O O O O Hf O O Pm Pm O Pm Pm Pm Pm Pm O O O Pm Pm Pm O Pm O Pm O O O O O O O O O O", "tags": "011101000101001110010010000011001100010010101110111010100001101011110111112211121121222211222112111112122111222222221111121112121221121222211222111111111111111111111111111111", "positions_angstrom": [[2.293, 9.936, 7.279], [10.048, 9.101, 15.805], [4.794, 8.716, 13.34], [8.63, 2.966, 12.04], [10.026, 10.475, 7.484], [2.319, 6.114, 13.656], [7.614, 9.796, 6.176], [3.198, 8.731, 6.685], [0.568, 2.601, 8.752], [7.159, 0.36, 10.625], [9.346, 1.275, 5.388], [2.273, 1.528, 14.696], [1.461, 1.271, 8.76], [9.196, 4.045, 5.519], [2.196, 0.784, 11.295], [6.668, 5.726, 9.813], [0.78, 8.291, 11.878], [6.15, 9.936, 8.331], [1.002, 10.329, 8.179], [2.385, 2.33, 11.824], [3.392, 6.002, 7.561], [3.493, 7.612, 7.838], [10.29, 7.166, 13.809], [0.441, 7.893, 5.885], [5.853, 1.203, 6.37], [0.282, 7.858, 7.526], [1.754, 5.787, 7.628], [6.083, 5.442, 6.827], [8.721, 8.106, 11.784], [3.429, 3.056, 10.783], [0.398, 6.431, 8.337], [9.341, 2.633, 6.308], [8.094, 5.007, 10.008], [5.583, 4.638, 10.431], [2.081, 8.043, 5.613], [0.166, 2.857, 7.21], [4.703, 9.292, 6.203], [3.956, 4.486, 10.182], [6.062, 10.117, 6.715], [10.09, 9.16, 5.303], [3.935, 9.859, 12.579], [6.029, 2.026, 8.83], [7.189, 7.627, 12.196], [9.2, 10.286, 6.079], [0.585, 9.534, 9.552], [0.867, 4.024, 9.457], [1.334, 8.366, 10.364], [9.614, 5.577, 7.741], [4.43, 7.278, 12.724], [3.416, 10.21, 11.094], [9.777, 2.176, 9.72], [6.267, 6.156, 8.27], [6.368, 8.871, 12.877], [4.55, 5.86, 6.36], [1.227, 0.237, 14.708], [10.116, 6.56, 5.373], [7.469, 5.895, 6.053], [5.995, 3.833, 6.83], [8.076, 2.392, 7.288], [6.021, 0.538, 9.537], [4.543, 0.344, 10.176], [9.087, 5.544, 6.164], [10.016, 0.08, 15.072], [3.85, 4.76, 8.531], [10.121, 5.694, 11.839], [3.275, 5.575, 11.19], [6.576, 7.029, 10.805], [3.663, 5.859, 12.782], [6.465, 2.39, 7.313], [2.875, 8.813, 10.426], [0.804, 6.921, 9.809], [10.046, 7.263, 12.242], [4.051, 5.046, 19.486], [7.969, 1.212, 21.166], [4.338, 0.832, 23.305], [7.83, 2.094, 24.884], [2.539, 3.605, 17.774], [2.698, 3.504, 19.839], [9.691, 4.008, 10.727], [6.076, 3.245, 25.312], [6.106, 8.392, 17.953], [7.693, 6.131, 21.117], [9.576, 4.68, 23.781], [7.981, 5.125, 19.502], [4.337, 6.082, 23.299], [9.583, 0.804, 25.258], [0.826, 0.838, 23.3], [4.332, 7.342, 24.881], [5.984, 0.869, 17.455], [4.083, 2.036, 19.412], [9.585, 8.495, 25.311], [7.833, 8.81, 23.497], [4.334, 8.809, 23.492], [6.091, 4.947, 21.721], [4.107, 5.717, 16.562], [4.33, 2.094, 24.884], [4.321, 9.851, 19.636], [4.356, 5.955, 21.213], [8.103, 7.948, 20.384], [2.405, 8.954, 19.767], [2.492, 10.107, 21.596], [0.827, 2.095, 24.882], [2.873, 7.344, 20.945], [0.827, 3.562, 23.491], [0.829, 7.345, 24.877], [1.476, 2.878, 15.168], [7.624, 5.674, 16.769], [6.055, 2.186, 18.815], [6.086, 0.804, 25.255], [4.33, 3.556, 23.489], [2.579, 6.052, 25.243], [9.582, 9.932, 23.784], [7.825, 6.088, 23.3], [2.578, 4.675, 23.778], [7.827, 3.561, 23.493], [0.821, 6.085, 23.297], [2.647, 2.142, 21.459], [9.963, 3.658, 17.758], [2.573, 4.848, 21.663], [1.016, 6.245, 21.172], [6.4, 3.14, 14.852], [2.58, 8.492, 25.309], [9.605, 2.404, 21.392], [4.289, 0.872, 21.162], [9.628, 5.275, 21.529], [6.08, 6.053, 25.257], [0.871, 2.521, 19.666], [6.08, 8.494, 25.314], [6.279, 8.977, 19.879], [6.085, 9.928, 23.786], [7.838, 0.837, 23.302], [0.841, 1.128, 21.184], [9.567, 3.804, 19.707], [6.078, 4.679, 23.783], [0.604, 7.816, 19.993], [9.577, 3.246, 25.311], [2.58, 0.803, 25.251], [7.831, 7.342, 24.885], [2.579, 3.244, 25.309], [5.974, 9.971, 21.691], [9.642, 10.292, 21.474], [0.832, 8.812, 23.487], [9.576, 6.054, 25.253], [2.583, 9.928, 23.784], [9.302, 0.134, 13.654], [1.027, 5.068, 19.609], [1.619, 8.051, 14.876], [4.537, 9.778, 16.955], [3.322, 1.242, 15.897], [6.967, 4.249, 13.103], [0.538, 4.637, 13.938], [5.856, 5.999, 18.009], [8.086, 3.408, 16.382], [0.963, 2.024, 17.401], [1.034, 10.478, 19.36], [7.385, 6.537, 13.373], [3.032, 2.02, 13.328], [2.153, 5.911, 17.652], [8.732, 6.899, 15.414], [4.386, 3.613, 15.723], [4.325, 8.806, 14.88], [9.547, 9.266, 19.261], [8.06, 2.44, 19.355], [9.083, 0.761, 11.507], [7.644, 10.45, 19.588], [2.694, 8.369, 17.853], [0.695, 6.372, 16.041], [6.06, 1.935, 21.001], [8.921, 4.62, 14.621], [5.783, 7.059, 20.353], [9.635, 1.245, 16.135], [4.578, 4.703, 13.434], [5.926, 3.672, 17.571], [0.987, 3.112, 12.077]]}, "notes_on_the_results": {"known_limit": "Where our DFT code holds a lanthanide's 4f shell in the core, it uses pslibrary's PAW files with an added f projector. That projector was set by agreement with VASP, so a repeat in VASP isn't wholly independent. "}, "run_times": ["melt and quench of 2 cells with the learned potential PET-MAD, 64 runs (174 atoms): 4,081 to 6,000 s each on 4 vCPUs (AMD EPYC).", "r²SCAN relaxation in our DFT code, 128 runs (174 atoms): 169 to 997 s each on 16 vCPUs (AMD EPYC, Intel Xeon).", "HSE06 single point in our DFT code, 4 runs (174 atoms): 548 to 1,548 s each on 16 vCPUs (AMD EPYC, Intel Xeon)."]}